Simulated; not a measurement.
{"formula": "Sr3Rh4Si4", "space_group": "I-43m", "property": "Bader charges", "method": {"name": "r²SCAN, with Bader's analysis of the density", "program": "our DFT code", "known_error": "In our tests on over 100 crystals, our DFT code's and VASP's mean charges of an element differed by 0.01 e in the median, and by about 0.3 e at most, in perchlorates, where our DFT code's match a calculation with all the electrons."}, "notes": ["A Bader charge is not an oxidation state: in a salt it's usually smaller, and in an alloy it also counts how the atoms share the space.", "Our own script averages the atoms' charges, and gives any maximum of the density on a bond between two like atoms of a non-metal or metalloid to those atoms.", "Electrons between the atoms, as in an electride, count as an atom's unless the density has a maximum there."], "values": {"mean_charges_e": {"Sr": 1.36, "Rh": -1.12, "Si": 0.1}, "mean_basin_volumes_Å3": {"Sr": 18.1, "Rh": 22.1, "Si": 18.4}}, "structure": {"cell": {"a": 7.562}, "sites": [["Sr", "6b", 0, 0.5, 0.5], ["Rh", "8c", 0.1374, 0.1374, 0.1374], ["Si", "8c", 0.3177, 0.3177, 0.3177]], "relaxed_in": "r²SCAN", "starting_structure": "a calculated one from the Alexandria database"}, "ground_state": {"method": "r²SCAN", "program": "our DFT code", "energy_above_hull_meV_per_atom": 43, "magnetic_order": "none"}, "run_times": {"this_property": ["Our DFT code, r²SCAN single point with Bader charges (11 atoms, 8×8×8 k-mesh): 28 s on 4 vCPUs (AMD EPYC)."]}}